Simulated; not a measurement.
{"formula": "Li3SrMnN3", "space_group": "R-3", "property": "Bader charges", "method": {"name": "r²SCAN, with Bader's analysis of the density", "program": "our DFT code", "known_error": "In our tests on over 100 crystals, our DFT code's and VASP's mean charges of an element differed by 0.01 e in the median, and by about 0.3 e at most, in perchlorates, where our DFT code's match a calculation with all the electrons."}, "notes": ["A Bader charge is not an oxidation state: in a salt it's usually smaller, and in an alloy it also counts how the atoms share the space.", "Our own script averages the atoms' charges, and gives any maximum of the density on a bond between two like atoms of a non-metal or metalloid to those atoms.", "The remaining notes are on the crystal's structure and ground state.", "r²SCAN can choose the wrong magnetic order, or give one to a crystal that really has none."], "caution": "The crystal's structure or ground state is in some doubt; see the notes after the results.", "structure": {"cell": {"a": 5.822, "c": 18.981}, "sites": [["Li", "18f", 0.0256, 0.3933, 0.3691], ["Sr", "6c", 0, 0, 0.1625], ["Mn", "6c", 0, 0, 0.4335], ["N", "18f", 0.0052, 0.2945, 0.5903]], "relaxed_in": "r²SCAN", "starting_structure": "a measured one from the Crystallography Open Database"}, "values": {"mean_charges_e": {"Li": 0.86, "Sr": 1.47, "Mn": 1.18, "N": -1.74}, "mean_basin_volumes_Å3": {"Li": 3.1, "Sr": 16.9, "Mn": 10.8, "N": 18.6}}, "ground_state": {"method": "r²SCAN", "program": "our DFT code", "energy_above_hull_meV_per_atom": 0, "magnetic_order": "antiferromagnetic"}, "notes_on_the_results": {"notes": ["The remaining notes are on the crystal's structure and ground state.", "Without a U, the gap in r²SCAN of a compound with moments on an open d shell can be several times too narrow."]}, "run_times": {"this_property": ["Our DFT code, r²SCAN single point with Bader charges (16 atoms, 245 k-points, spin-polarised): 27 s on 16 vCPUs (AMD EPYC)."]}}